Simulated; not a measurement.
{"step": "Pt(CH2CHCH2)(CH2CCH2)* → Pt(CH2CHCH2)* + CH2CCH2*", "face": "Pt(111)", "about": "Part of a network of reactions for the thermal atomic layer deposition of Pt on itself. The slab was cut from the crystal at rev-vdW-DF2's lattice (a = 3.954 Å), and is 6.8 Å thick, with its lowest 50% of atoms held. In rev-vdW-DF2's tests of this slab with Cl, CO and an adatom, a finer k-mesh than the energies' moved an energy of adsorption by up to 0.02 eV (1.5%), a wider cell (where the site was the same) by 0.03 eV (1.7%), and more held layers by 0.04 eV (2.7%), where the percentages are of those energies' mean size.", "method": "Plane-wave PAW DFT in our DFT code. rev-vdW-DF2 made the structures and vibrations, from starts that learned potentials proposed, and r²SCAN+rVV10, optB88-vdW and RPBE are single points on those structures. optB88-vdW is close kin to rev-vdW-DF2, so their agreement shows little, and RPBE has no dispersion, so it binds large fragments too weakly. A star marks what is adsorbed. Each fragment is alone in its cell on a clean face, where a film that grows is crowded and rough. Energies are electronic, with no zero-point energy unless they say so. The slab is Pt76, with its lowest 38 atoms held, in a cell of 1.29 nm² by 25 Å, with a dipole correction. Its k-mesh is 2×2 shifted for structures and 3×3 shifted for energies, which are extrapolated from a Gaussian smearing of 0.2 eV. Each energy had a search for lower electronic states. rev-vdW-DF2's also tested for a magnet, and the other methods have spin only where it found one. Wavenumbers are with the slab held still, so by the reduced mass the stretch of a bond to one of its atoms is too low, by up to about half where that atom is much the lighter. Reactants and products are each at their lowest found, and apart, from runs that aren't among those timed here. Atoms count as bonded within 1.22 times the sum of their covalent radii plus 0.1 Å, and hollows of different stacking aren't told apart.", "search": "The learned potential PET-MAD began 32 scans, and refined the lowest, which it also tried at 24 other places. Another learned potential climbed from 32 copies of the lowest tops. DFT tried 3 of the lowest paths, and a lower one may exist. Moves between sites and conformers are taken to be faster than the step. One calculator jumped between all these structures, which is the likely cause of any warning on its trajectory's energy.", "known_errors": ["Against 15 barriers of small molecules on Ru, Rh, Ir and NiAl, derived from measurements (three are those of functionals that match molecular beams, one of them RPBE), the mean absolute error was 0.41 eV (46% of the mean size) in rev-vdW-DF2, 0.50 (55%) in r²SCAN+rVV10, 0.35 (39%) in optB88-vdW and 0.16 (18%) in RPBE. On average rev-vdW-DF2 put the 7 from the gas 0.56 eV (77%) too low, the 5 splittings on the surface 0.29 eV (31%) too low and the 3 recombinations 0.28 eV (22%) too high. In rev-vdW-DF2, 29 differences between them of over 0.2 eV (0.87 on average) were 58% off, and 86% had the right sign. So rev-vdW-DF2 missed our pass mark (0.2 eV and 25%, with differences under 50% off and 85% right in sign). RPBE met it. Trends between faces are barely tested. No measured case had a halogen, a precursor or a large ligand, or was on Mo or a silicide.", "In all 26 whole reactions that were checked against tabulated enthalpies (of metal halides, carbonyls and RuO₄), all four methods put the way from the gaseous precursor to the film too far uphill, by a mean 1.6 to 1.9 eV a molecule (47% to 57% of the mean size). Their spread doesn't show this error, and how it's shared among the steps is unknown.", "A random 162 steps were searched again on PET-MAD alone, about three times as hard and from another seed. In rev-vdW-DF2 its top was over 0.1 eV lower (about 14% of a typical barrier) in 24, and that much higher in 11. Only 10 of the lower ones were converged saddles that lead to the products, and those were at most 0.5 eV lower.", "As a test of the program alone, VASP made r²SCAN+rVV10 single points on the same structures for 1099 steps of smaller fragments without spin. Its barriers differed from our DFT code's by a mean 0.004 eV (0.6% of their mean size), and by at most 0.03."], "outcome": "The top is a saddle that was converged on DFT's forces, with a negative curvature along its mode. DFT relaxations from its two sides gave the structures before and after it. Those could stop at 0.05 eV/Å, so either may be a shelf and no true minimum.", "top_above_the_reactants_eV": {"rev-vdW-DF2": 0.31, "r²SCAN+rVV10": 0.27, "optB88-vdW": 0.37, "RPBE": 0.4, "range": "0.13 eV, 39% of their mean size (0.10 eV without RPBE)"}, "reaction_energy_eV": {"rev-vdW-DF2": -0.05, "r²SCAN+rVV10": -0.15, "optB88-vdW": 0.0, "RPBE": -0.07, "range": "0.15 eV, of values near zero (0.15 eV without RPBE)", "signs": "too near zero to tell"}, "rates": {"about": "By transition-state theory, at kT/h over the highest in free energy of the top and the two sides, with no tunnelling, diffusion or count of equivalent paths. Where two fragments meet, a constant is per site, and is to be multiplied by both coverages. The adsorbate's atoms vibrate harmonically on a rigid slab, with imaginary modes and those under 50 cm⁻¹ raised to that, which understates the entropy of what is loosely bound.", "°C": [200, 300, 400], "forward": {"rev-vdW-DF2_zero_point_change_to_the_top_eV": -0.02, "rev-vdW-DF2_prefactor_over_the_top_at_300_°C_per_s": "5.6e+12", "log10_rate_constant_per_s": {"rev-vdW-DF2": [9.7, 10.2, 10.6], "r²SCAN+rVV10": [10.1, 10.5, 10.9], "optB88-vdW": [9.0, 9.6, 10.1], "RPBE": [8.6, 9.4, 9.9], "range": [1.5, 1.1, 1.0], "range_without_RPBE": [1.1, 0.9, 0.8]}}, "backward": {"rev-vdW-DF2_zero_point_change_to_the_top_eV": -0.02, "rev-vdW-DF2_prefactor_over_the_top_at_300_°C_per_s": "3.1e+12", "log10_rate_constant_per_s": {"rev-vdW-DF2": [8.9, 9.5, 10.0], "r²SCAN+rVV10": [8.3, 9.0, 9.6], "optB88-vdW": [8.7, 9.4, 9.9], "RPBE": [7.7, 8.6, 9.2], "range": [1.2, 0.9, 0.8], "range_without_RPBE": [0.6, 0.5, 0.4]}}}, "in_rev-vdW-DF2": {"apart": {"Pt(CH2CHCH2)(CH2CCH2)*": "Pt to 3 Pt; C to 1 Pt (×3)", "Pt(CH2CHCH2)*": "Pt to 3 Pt; C to 1 Pt", "CH2CCH2*": "C to 1 Pt (×2); C to 2 Pt"}, "along_the_path": {"before": {"eV_against_the_top_on_the_structures_mesh": -0.13, "parting_Pt1–C13_Å": 2.08, "bonded": "Pt to 3 Pt; C to 1 Pt (×4)"}, "top": {"eV_against_the_top_on_the_structures_mesh": 0.0, "parting_Pt1–C13_Å": 2.48, "bonded": "Pt to 3 Pt; C to 1 Pt (×4)"}, "after": {"eV_against_the_top_on_the_structures_mesh": -0.06, "parting_Pt1–C13_Å": 3.01, "bonded": "Pt to 3 Pt; C to 1 Pt (×3); C to 2 Pt"}}, "at_the_top": {"bonds_to_the_slab_Å": {"Pt1–Pt(s)": [2.62, 2.65, 2.69], "C2–Pt(s)": [2.1], "C10–Pt(s)": [2.1], "C13–Pt(s)": [2.09], "C14–Pt(s)": [2.13]}, "own_bonds_Å": {"Pt1–C5": 2.17, "C2–C5": 1.49, "Pt1–C7": 2.12, "C5–C7": 1.42, "Pt1–C13": 2.48, "C10–C13": 1.46, "C13–C14": 1.46}, "bader_charge_e": 0.05, "bader_charges_e": {"Pt1": 0.12, "C2": -0.04, "C5": -0.04, "C7": -0.09, "C10": -0.07, "C13": -0.16, "C14": -0.06}, "work_function_eV": {"clean": 5.95, "with_it": 4.8}, "d_band_centre_of_the_bonded_atoms_when_clean_eV": -2.18, "largest_move_of_a_slab_atom_Å": 0.22, "wavenumbers_cm-1": "28 62 90 104 122 134 165 215 239 325 329 397 413 444 447 528 548 716 724 738 750 877 915 922 933 962 976 984 998 1053 1113 1166 1193 1198 1351 1398 1401 1417 1447 2936 2954 2957 3002 3003 3028 3037 3038 3088", "structure_Å": "Pt1 0.00 0.00 2.06; C2 1.74 -2.55 2.31; H3 2.71 -2.98 2.59; H4 0.93 -3.26 2.56; C5 1.55 -1.23 2.95; H6 2.44 -0.59 2.97; C7 0.52 -0.94 3.88; H8 0.68 -0.17 4.64; H9 -0.21 -1.72 4.15; C10 -2.93 -0.19 2.09; H11 -2.36 -1.09 2.35; H12 -3.83 -0.06 2.72; C13 -2.23 1.05 1.77; C14 -2.90 2.29 2.12; H15 -3.75 2.20 2.80; H16 -2.25 3.15 2.34; Pt(s) -0.73 -1.53 -0.03; Pt(s) -1.05 1.35 0.07; Pt(s) 1.62 0.27 -0.02; Pt(s) 1.84 -2.53 0.21; Pt(s) -3.37 -0.39 0.05; Pt(s) -3.65 2.55 0.14"}}, "doubts": ["Some of these results are doubtful; see the notes after them."], "notes_on_the_results": {"doubts": ["On a rigid slab the saddle has no imaginary mode, so its lowest one is left out of the rates."]}, "run_times": ["a search for a fragment's poses with the learned potential PET-MAD (92 atoms): 816 s on 16 vCPUs (AMD EPYC).", "a search for a step's saddles with the learned potential PET-MAD (92 atoms): 1,952 s on 16 vCPUs (AMD EPYC).", "rev-vdW-DF2 search for a saddle and its ends in our DFT code, with the learned potential PET-MAD choosing the steps, 2 runs (92 atoms): 775 to 8,358 s each on 16 vCPUs (AMD EPYC, Intel Xeon).", "rev-vdW-DF2 relaxation of a slab in our DFT code (76 atoms): 85 s on 16 vCPUs (Intel Xeon).", "rev-vdW-DF2 single point on a slab in our DFT code, with a search for lower electronic states, 3 runs (76 to 92 atoms): 26 to 529 s each on 16 vCPUs (AMD EPYC, Intel Xeon).", "r²SCAN+rVV10 single point on a slab in our DFT code, with a search for lower electronic states, 2 runs (76 to 92 atoms): 201 to 313 s each on 16 vCPUs (AMD EPYC).", "optB88-vdW single point on a slab in our DFT code, with a search for lower electronic states, 2 runs (76 to 92 atoms): 106 to 167 s each on 16 vCPUs (AMD EPYC, Intel Xeon).", "RPBE single point on a slab in our DFT code, with a search for lower electronic states, 2 runs (76 to 92 atoms): 88 to 164 s each on 16 vCPUs (Intel Xeon).", "searches for saddles and their ends with a learned potential, and not DFT (92 atoms): 26 s on one shared H100.", "rev-vdW-DF2 force constants of an adsorbate by finite differences in our DFT code, 3 runs (92 atoms): 1,284 to 1,429 s each on 16 vCPUs (Intel Xeon)."]}